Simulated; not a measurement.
{"formula": "CsNaU2O7", "space_group": "P4/mmm", "property": "orbital make-up of the electronic states", "method": {"name": "r²SCAN, with Löwdin's projections of the states", "program": "our DFT code", "known_error": "In our tests on 61 crystals, our DFT code and VASP agreed within 0.05 eV on a centre and 1 point on a share nine times in ten, but another choice of orbitals often changes a share by 10 to 60% of itself, and typically moves a centre by 0.1 eV, or by 0.3 for an early metal's d and 0.7 for a metal's p."}, "notes": ["Our DFT code projects the states on free atoms' orbitals, made orthogonal by Löwdin's method, and our own script averages over energy, so counts and shares are approximate.", "A shell's centre is the mean energy of the middle 80% of its filled states, over all its element's atoms, and its marks are the means around their 10% and 90% points. Its count includes its share of the bonds, so a formally empty shell has one too.", "What a shell has below the lowest energy that is counted, as in the 2s bands of N, O and F, is left out, so its count can be short.", "Energies are from the valence-band top, and states are counted down to −12 eV, or −17 for Cs 5p. A shell may have gaps between its marks, so its centre is a mean and needn't be a level. Weight in a distant band can pull a mark far out, and the centre too.", "In reality the 5f states of U are much changed by spin–orbit coupling and by correlation, which are left out, so their figures are only a rough guide.", "The shares of the highest filled and the lowest empty state are means over any states that are degenerate with them. Those within 0.3 eV can differ, since a flatter band nearby can outweigh that state.", "The rest of the states lies in shells that aren't named, such as most elements' outer s, or in no orbital, as between the atoms. Most metals' empty p shells aren't projected on, so their neighbours' counts and shares take in part of that weight.", "The empty d shell of Cs isn't projected on, so the other atoms' shares take in part of that weight.", "The d shell of U is wide enough to take in part of the neighbours' states, so its weight in the filled states can be too high.", "These states are calculated without spin–orbit coupling, which would split Cs 5p.", "The remaining notes are on the crystal's structure and ground state.", "Where empty 5f levels set the gap, that in r²SCAN can be far narrower than a hybrid functional's, and we haven't tested it against measurement.", "With spin–orbit coupling a gap in r²SCAN is usually too narrow, so it needn't be nearer the real one than the gap without."], "structure": {"cell": {"a": 4.237, "c": 10.924}, "sites": [["Cs", "1a", 0, 0, 0], ["Na", "1b", 0, 0, 0.5], ["U", "2h", 0.5, 0.5, 0.3085], ["O", "1d", 0.5, 0.5, 0.5], ["O", "2h", 0.5, 0.5, 0.1363], ["O", "4i", 0, 0.5, 0.325]], "relaxed_in": "r²SCAN", "starting_structure": "a calculated one from the Alexandria database"}, "values": {"filled_shells": {"Cs 5p": {"electrons_per_atom": 5.9, "centre_eV": -6.99, "lower_mark_eV": -7.2, "upper_mark_eV": -6.6}, "U 6d": {"electrons_per_atom": 1.7, "centre_eV": -3.46, "lower_mark_eV": -4.4, "upper_mark_eV": -2.2}, "U 5f": {"electrons_per_atom": 2.5, "centre_eV": -2.15, "lower_mark_eV": -3.3, "upper_mark_eV": -0.7}, "O 2p": {"electrons_per_atom": 4.6, "centre_eV": -2.32, "lower_mark_eV": -4.0, "upper_mark_eV": -0.8}}, "shares_within_0.3_eV_of_the_valence_band_top_percent": {"O 2p": 72, "U 5f": 17, "U 6d": 1, "the rest": 10}, "shares_within_0.3_eV_of_the_conduction_band_bottom_percent": {"U 5f": 99}, "shares_of_the_highest_filled_state_percent": {"O 2p": 73, "U 5f": 16, "the rest": 10}, "shares_of_the_lowest_empty_state_percent": {"U 5f": 99}}, "ground_state": {"method": "r²SCAN", "program": "our DFT code", "energy_above_hull_meV_per_atom": 56, "magnetic_order": "none"}, "notes_on_the_results": {"notes": ["The highest energy at which Cs 5p holds most of the states is −6.57 eV, and the next band begins 1.75 eV above that."]}, "run_times": {"this_property": ["Our DFT code, r²SCAN single point with density of states (11 atoms, 108 k-points, 845-point k-mesh for the density of states): 12 s on 16 vCPUs (Intel Xeon)."]}}